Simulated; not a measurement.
{"formula": "ZrNi4Ga", "space_group": "F-43m", "property": "relaxed structure and formation energy", "method": {"name": "r²SCAN", "program": "dft", "known_error": "On alloys and other crystals with few anions or none in our tests, it missed measured formation enthalpies by 0.05 eV per atom and volumes by 1.5% on average. Its competing phases and elements may have used any of our builds. Put on one zero, their energies agreed within 0.13 meV per atom in nine of ten, but about one magnetic run in fifty ended in another state."}, "notes": ["A learned potential took the relaxation's first steps, and DFT finished it. No distortion of lower symmetry was looked for, except any that an order of spins or orbitals brings, so the crystal may be unstable against one.", "The hull is built from a list of measured and predicted phases of these elements, in the same method. Most of those were relaxed by a learned potential and then loosely by DFT, which in a few left the potential's cell as it was.", "In our tests the cohesive energies of 22 transition metals missed by 0.4 eV per atom on average, and a compound carries its elements' errors in proportion.", "The states at the Fermi level are averaged over about 0.1 eV.", "The formation energy is relative to ω-Zr (lower in r²SCAN than its usual form), ferromagnetic fcc Ni and α-Ga.", "Our list of phases has no other structure of this formula, so none was compared."], "values": {"formation_energy_eV_per_atom": -0.411, "energy_above_hull_meV_per_atom": 36, "cohesive_energy_eV_per_atom": 4.93, "band_gap_eV": 0.0, "states_at_fermi_level_per_eV_per_atom": 0.81, "unenhanced_sommerfeld_coefficient_mJ_per_K2_per_mol_of_atoms": 1.9, "density_g_per_cm3": 8.62, "volume_Å3_per_atom": 12.7, "magnetic_order": "none", "dimensions_of_bonding": 3, "is_polar": false, "nearest_neighbours_Å": {"Ni–Ni": 2.37, "Ni–Ga": 2.79, "Zr–Ni": 2.79}, "neighbours": {"Zr": "12 Ni at 2.79 Å and 4 Ga at 2.91 Å", "Ni": "6 Ni (3 at 2.37 and 3 at 2.39 Å), 3 Ga at 2.79 Å and 3 Zr at 2.79 Å [icosahedron]", "Ga": "12 Ni at 2.79 Å and 4 Zr at 2.91 Å"}, "lowest_mixture_of_other_formulas": [{"formula": "Zr6Ni16Ga7", "space_group": "Fm-3m", "share_of_atoms": 0.42, "formation_energy_eV_per_atom": -0.557, "structure_is_by_analogy": true}, {"formula": "ZrNi3", "space_group": "P6_3/mmc", "share_of_atoms": 0.319, "formation_energy_eV_per_atom": -0.441, "structure_is_from": "the Materials Project"}, {"formula": "Ni3Ga", "space_group": "Pm-3m", "share_of_atoms": 0.261, "formation_energy_eV_per_atom": -0.278, "structure_is_from": "the Materials Project"}], "energy_above_that_mixture_meV_per_atom": 36}, "structure": {"cell": {"a": 6.73}, "sites": [["Zr", "4a", 0, 0, 0], ["Ni", "16e", 0.6244, 0.6244, 0.6244], ["Ga", "4c", 0.25, 0.25, 0.25]], "relaxed_in": "r²SCAN", "before_relaxation": {"source": "a calculated one from the Alexandria database", "space_group": "F-43m", "cell": {"a": 6.806}, "sites": [["Zr", "4a", 0, 0, 0], ["Ni", "16e", 0.6246, 0.6246, 0.6246], ["Ga", "4c", 0.25, 0.25, 0.25]]}}, "notes_on_the_results": {"notes": ["The relaxed crystal is itself among the listed phases, one built by analogy with a form of ZrNi₄In.", "No lower state came from starting with parallel or opposed spins. The first, coarse run had moments, which died in the relaxation."]}, "run_times": {"relaxation_and_ground_state": ["The learned potential PET-OMat, first guess at the structure, which DFT may not use (6 atoms): 8 s on 4 vCPUs (Intel Xeon).", "r²SCAN single point, 12 runs: from 6 s (6 atoms, 432 k-points, light settings) to 37 s (12 atoms, 256 k-points, spin-polarised, light settings) on 4 vCPUs (AMD EPYC), summing to 3.0 min.", "r²SCAN relaxation, 2 runs (6 atoms, 8×8×8 k-mesh, spin-polarised, 5 steps): 18 to 22 s each on 4 vCPUs (AMD EPYC).", "r²SCAN single point with band energies (6 atoms, 8×8×8 k-mesh, bands at 108 k-points): 11 s on 4 vCPUs (AMD EPYC).", "Together these used 16 vCPU-minutes."]}}